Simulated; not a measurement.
{"formula": "La3FeO7", "space_group": "Cmcm", "property": "surface energy and band edges", "of": {"face": "(0 0 1)", "termination": "half a plane of LaFe, with 2 O at 0.32 Å beneath it as cut"}, "method": {"name": "r²SCAN on a slab, with HSE06 for the band edges that are marked so", "program": "dft", "known_error": "Magnets with a gap are untested, and on ten faces of other crystals ionisation energies were on average 0.8 eV too low in r²SCAN and 0.4 eV off in HSE06, and up to 1.7 and 1.1 too low."}, "notes": ["The slab was started in the crystal's magnetic order, and no other was tried at the face.", "The moments are sizes, for each element's outermost atoms, however deep those lie. Each is within a sphere whose radius is about 0.4 of its atom's shortest bond, so a change in that bond at the face changes the value by that alone.", "The cut leaves half of one plane on each side, and a face that ends in a whole plane can have very different values.", "The cut breaks 19.6 La–O (2.40 to 2.73 Å) and 7.3 Fe–O (1.85 to 1.95 Å) bonds per nm², for the two new faces together.", "The slab's atoms weren't shaken in DFT, so any distortion that orders the orbitals at the face may have been missed. In our tests with a U on six faces whose ions have a choice of orbitals, shaking lowered two surface energies, by 12 and 23%.", "The slab is bare and stoichiometric. A learned potential (PET-OMat) chose its cut and starting positions, from which r²SCAN relaxed it, with its middle held. A reconstruction may have been missed.", "The remaining notes are on the crystal's structure and ground state.", "r²SCAN can choose the wrong magnetic order, or give one to a crystal that really has none."], "caution": "Some of these results are doubtful; see the notes after them.", "structure": {"cell": {"a": 11.258, "b": 7.26, "c": 7.488}, "sites": [["La", "4a", 0, 0, 0], ["La", "8g", 0.2128, 0.3357, 0.25], ["Fe", "4b", 0, 0.5, 0], ["O", "4c", 0, 0.4225, 0.25], ["O", "8g", 0.1309, 0.0388, 0.25], ["O", "16h", 0.1176, 0.3266, 0.5427]], "relaxed_in": "r²SCAN", "starting_structure": "a guess, made by putting other elements into another crystal's structure, and relaxing or resizing it with learned potentials", "slab": {"atoms": 132, "thickness_A": 22.5, "surface_cell": {"a": 7.26, "b": 11.26, "gamma": 90.0}}}, "values": {"surface_energy_J_per_m2": 0.87, "ionisation_energy_eV": 5.71, "electron_affinity_eV": 5.52, "ionisation_energy_hse06_eV": 6.4, "electron_affinity_hse06_eV": 5.95, "gap_at_face_eV": 0.19, "tensile_surface_stress_averaged_over_directions_N_per_m": -1.2, "outer_atoms_move_out_from_slab_middle_A": {"Fe": -1.74, "La": -0.96}, "moment_within_spheres_of_topmost_atoms_μB": {"Fe": 2.03}, "their_moment_within_spheres_in_the_crystal_μB": {"Fe": 2.38}}, "ground_state": {"method": "r²SCAN", "program": "dft", "energy_above_hull_meV_per_atom": 16, "magnetic_order": "ferromagnetic", "kind_of_order_is_decided_in_this_method": false}, "notes_on_the_results": {"notes": ["Relaxing forms new Fe–O bonds of 1.97 Å in place of severed ones.", "It moves La atoms by up to 2.1 Å, so the values are of a face that has rearranged, and may no longer end as it was cut.", "In r²SCAN+U (U = 2.5 eV on Fe) the crystal is a metal. Here it's relaxed and cut without the U, which our slabs keep only for closed shells, or for magnets with a clear gap. The slab's d or f electrons may still have settled in other orbitals than the crystal's, which isn't checked directly.", "Another cut of this face gives 0.93 J/m², as the mean of its two sides.", "Another cut of this face, which the learned potential puts about as low or lower, wasn't calculated to the end or failed a check.", "The remaining notes are on the crystal's structure and ground state.", "The magnetic order is undecided, since the lowest states are too close to rank with confidence.", "The gap depends on the order: in r²SCAN and on the same k-points, another state, with opposed spins and no net moment, has a gap that is 0.05 eV wider.", "Without a U, the gap in r²SCAN of a compound with moments on an open d shell can be several times too narrow."]}, "run_times": {"this_property": ["The learned potential PET-OMat, first guess at the structure, which DFT may not use (22 atoms): 11 s on 4 vCPUs (AMD EPYC).", "The learned potential PET-OMat, screening and relaxations of candidate slabs, 3 runs (at most 96 atoms): from 2.7 min (1 face) to 11 min (12 faces) on 16 vCPUs (AMD EPYC), summing to 16 min.", "r²SCAN single point, 34 runs (spin-polarised): from 17 s (22 atoms, 5×5×5 k-mesh) to 21 min (132 atoms, 32 k-points, cell with vacuum) on 16 vCPUs (AMD EPYC), summing to 2.3 h.", "r²SCAN single point, 4 runs (132 atoms, spin-polarised, cell with vacuum): from 10 min (36 k-points) to 18 min (45 k-points) on 32 vCPUs (AMD EPYC), summing to 54 min.", "r²SCAN relaxation in a fixed cell, 12 runs (spin-polarised, cell with vacuum): from 78 s (44 atoms, 30 k-points, 2 steps) to 22 min (132 atoms, 18 k-points, 11 steps) on 16 vCPUs (AMD EPYC), summing to 68 min.", "HSE06 single point with band energies, 3 runs (22 atoms, 3×3×3 k-mesh, spin-polarised): from 43 s to 60 s (both of those: bands at 4 k-points) on 16 vCPUs (AMD EPYC), summing to 2.5 min.", "PBEsol+U single point, 6 runs (22 atoms, 8 k-points, spin-polarised): 11 to 17 s each on 4 vCPUs (AMD EPYC), summing to 88 s.", "PBEsol+U search for the lowest filling of the orbitals (22 atoms, 8 k-points, spin-polarised, light settings): 70 s on 4 vCPUs (AMD EPYC).", "r²SCAN single point with band energies (22 atoms, 3×3×3 k-mesh, bands at 1 k-point, spin-polarised): 17 s on 4 vCPUs (AMD EPYC).", "r²SCAN single point with band energies, 4 runs (spin-polarised): from 11 s (22 atoms, 64 k-points, bands at 1 k-point) to 7.8 min (132 atoms, 12 k-points, bands at 17 k-points, cell with vacuum) on 16 vCPUs (AMD EPYC), summing to 15 min.", "HSE06 single point, 5 runs (spin-polarised, cell with vacuum): from 3.1 min (44 atoms, 9 k-points) to 22 min (88 atoms, 6 k-points) on 16 vCPUs (AMD EPYC), summing to 74 min.", "Together these used 113 vCPU-hours.", "These runs were for 8 cuts of its faces together."]}}